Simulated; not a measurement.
{"property": "capture of carriers at a defect's level", "host": "wurtzite AlN", "formula": "AlN", "space_group": "P6_3mc", "defect": "Cd on a site of Al", "symbol": "Cd_Al", "level": "(0/-1)", "series": ["Capture at the levels of Cd_Al in wurtzite AlN", "Capture at the (0/-1) level of Cd_Al in wurtzite AlN, alone and with a neighbouring defect", "Capture at the (0/-1) level of defects on a site of Al in wurtzite AlN", "Capture at the (0/-1) level of Cd on a cation's site, in several hosts"], "method": "Every value is calculated by DFT, and not measured, in our plane-wave PAW DFT code. Each is under its method's name: the screened hybrid HSE06; DD-r²SCAN, which is r²SCAN with a share of 1/ε∞ = 0.236 of unscreened exact exchange; the middle-range hybrid HISS; or plain r²SCAN, whose gap is too narrow. The cell has 160 sites, on r²SCAN's lattice, with one mean-value k-point and smooth cutoffs centred on 480 eV (HSE06 and HISS) and 510 eV (DD-r²SCAN and r²SCAN). Each charge's start came from a search of many sites, shapes and spins in r²SCAN and HSE06, on an earlier build. HSE06 relaxed those starts. To find two states that a downhill path joins, one charge's structure is then given the other charge and relaxed. Each method relaxed both states at those spins, and followed each along the line through the minima, with closed shells kept unpolarised. Lower electronic states were searched for at both minima's structures, and not at the other points. The points take a looser SCF tolerance than the default, which moved a test's energy by under 0.2 meV. Where the carrier leaves its orbital on the defect, the difference of the two curves is extended as a straight line. Levels have Kumagai and Oba's correction (Phys. Rev. B 89, 195205), and count from that method's own band edges. The ions beyond the cell are added, as a second vibration that a point charge displaces, to the relaxation energies, Huang–Rhys factors, light, barriers and cross-sections. Cross-sections follow Alkauskas, Yan and Van de Walle (Phys. Rev. B 90, 075202), on each method's anharmonic curves. All take HSE06's electron–phonon coupling with the bands within 26 meV of the edge, uncorrected for the cell's charge, and a point charge's Sommerfeld factor at HSE06's harmonic mean mass. That analysis is by our own code. There is no spin–orbit coupling, dispersion term, vibrational entropy or narrowing of the gap by vibrations.", "lab_check": {"result": "This kind missed most of the marks that were set before it was compared with measurements. Only its levels passed. The figures are HSE06's, mostly for Si, Ge and GaN, and no gate oxide or silicon nitride was checked.", "levels": "Passed in HSE06 and DD-r²SCAN, and missed in the other two. 55 of 57 were found, and missed by 0.13 eV on average (10% of the gap), and by up to 0.67. DD-r²SCAN's missed by 0.13, HISS's by 0.18 and r²SCAN's by 0.28. Differences within a host missed by 0.14 eV, which is 90% of their mean size, though those over 0.2 eV had the right sign in 93% of pairs. The only three in oxides (Ga₂O₃ and ZnO) were all about 0.4 eV too shallow (34 to 71% of their depth). HSE06's gaps of GaN and AlN are 8% too narrow, and the other hybrids' 5 to 16% too wide. Oxides' gaps may be further off.", "relaxation_energies": "Missed. 20 were too large by 0.17 eV on average (53% of the measured mean), as an offset and not a factor, and the other hybrids' were larger still. In GaN about 0.07 eV of that comes from how the measured ones are defined. Changes within a host were good to 28%, and those over 0.1 eV had the right sign in 96% of pairs. Ten phonon energies were 37% too low, largely as they leave out the ions beyond the cell.", "light": "Missed. All 16 energies were too low, by 0.45 eV on average (17%; DD-r²SCAN's missed by 12% and HISS's by 11%) and by up to 1.3 in ZnO, though changes over 0.2 eV within a host all had the right sign. Ten widths in GaN were within 11% on average, but their order was unreliable.", "cross_sections": "Missed badly. 30 of 44 got a value. The 16 that release under three times their relaxation energy were off by a median factor of 10, and by up to 10⁵. The other 14 were off by a median factor of about 6,000, and by up to 10¹⁰ or more, nearly all too low, as were all 7 at attractive centres.", "barriers": "Missed. The cross-sections' own had a value for only 11, which missed by 0.02 eV on average, or as much as their size. Of the 16 classical barriers on the curves, 8 were under 0.1 eV, and the rest were 0.12 to 2.3 eV. So a high barrier or a small cross-section here doesn't show that the real capture is slow."}, "known_error": "A random sample, of 69 levels of 25 defects, was repeated in HSE06 in a cell about twice as large, at one k-point. In gaps over 2 eV the levels moved by 0.3% of the gap on average, the relaxation energies by 1.5% of their mean and the barriers by 5% of theirs. In narrower gaps those were 1.3%, 7% and 27%, the last mostly in a few cases. Cross-sections typically moved under twofold, but at worst by over 10⁵ (in Ge). By the later, fuller set of those repeats, about one in nine distances between the minima, and one in seven Huang–Rhys factors, moved by 10% or more. Searching 26 crossings in all coordinates changed their barriers by about 20% of their mean, and lowered 5 by over 0.1 eV. In a small cell, VASP's HSE06 repeated 172 sums of the two relaxation energies to 0.3% of their mean in the wider gaps, and to 0.5% in the narrower. In one more it ended in another electronic state, and was 55% higher. A barrier that rests on an extended curve is rough. Searching 61 defects again, with three times the random moves, found a lower state at 7 of their 183 stable charges (4%).", "definitions": "Q is the mass-weighted distance along the straight line from the higher charge's minimum (x = 0) to the lower's (x = 1). A charge's relaxation energy is its energy at the other's structure above its own minimum. Its phonon energy is from the cell's curvature along Q about that minimum, and its Huang–Rhys factor counts the phonons in its relaxation. A barrier on the curves is the least classical energy at which the two states meet, with the carrier at its band's edge. Tunnelling or a crossing off the line can make a real activation energy far lower, and a repulsive centre's field adds to it. Marcus's is (released − λ)²/4λ, for the mean relaxation energy λ, where the two are within twofold. A capture is inverted if it releases more than the final charge's relaxation energy. Light's energies are vertical ones, between the level and that band's edge. They're given where they lie in the gap and both charges keep the carrier on the defect, and don't show that it glows. A width is at half height, for a Gaussian. It takes one vibration along the line for all those in the cell, and so is narrower than they would give wherever soft and stiff ones both take part. A cross-section is for direct capture by many phonons alone, into one final structure, and is the coefficient over √(3kT/m), with the density-of-states mass. It leaves out capture through excited or hydrogen-like states, other vibrations, Auger capture and light, so a real one can be far larger. The carrier is taken to be in its band, though many oxides trap holes by themselves. A host's atom between the sites, with an empty site beside it, has sometimes just swung aside by about 1 Å, with its bonds whole. A small v is a vacancy.", "band_gap_eV": {"HSE06": 5.59, "DD-r²SCAN": 6.65, "HISS": 6.62, "r²SCAN": 4.91}, "level_above_valence_band_eV": {"HSE06": 0.99, "DD-r²SCAN": 1.47, "HISS": 1.35, "r²SCAN": 0.63}, "distance_between_the_minima_u½Å": {"HSE06": 1.42, "DD-r²SCAN": 1.52, "HISS": 1.64, "r²SCAN": 1.22}, "longest_move_of_an_atom_Å": {"HSE06": 0.11, "DD-r²SCAN": 0.12, "HISS": 0.13, "r²SCAN": 0.09}, "part_of_each_relaxation_energy_from_ions_beyond_the_cell_eV": 0.2, "states": [{"charge": 0, "net_spin_μB": 1, "structure_in_HSE06": "One Cd lies on a 4-fold site of Al, with 4 N at 2.12 to 2.26 Å.", "relaxation_energy_eV": {"HSE06": 0.53, "DD-r²SCAN": 0.61, "HISS": 0.67, "r²SCAN": 0.41}, "phonon_energy_meV": {"HSE06": 37, "DD-r²SCAN": 38, "HISS": 38, "r²SCAN": 36}, "Huang_Rhys_factor": {"HSE06": 11.0, "DD-r²SCAN": 12.0, "HISS": 14.0, "r²SCAN": 7.6}}, {"charge": -1, "net_spin_μB": 0, "structure_in_HSE06": "One Cd lies on a 4-fold site of Al, with 4 N at 2.16 to 2.18 Å.", "relaxation_energy_eV": {"HSE06": 0.61, "DD-r²SCAN": 0.7, "HISS": 0.77, "r²SCAN": 0.5}, "phonon_energy_meV": {"HSE06": 42, "DD-r²SCAN": 43, "HISS": 43, "r²SCAN": 42}, "Huang_Rhys_factor": {"HSE06": 12.0, "DD-r²SCAN": 13.0, "HISS": 15.0, "r²SCAN": 8.9}}], "electron_capture": {"reaction": "Cd_Al(0) + e⁻ → Cd_Al(-1)", "centre": "neutral", "energy_released_eV": {"HSE06": 4.61, "DD-r²SCAN": 5.17, "HISS": 5.27, "r²SCAN": 4.27}, "barrier_on_the_curves_eV": {"HSE06": "over 2.5", "DD-r²SCAN": "over 2.5", "HISS": "over 2.5", "r²SCAN": "over 2.5"}, "Marcus's_barrier_eV": {"HSE06": "over 2.5", "DD-r²SCAN": "over 2.5", "HISS": "over 2.5", "r²SCAN": "over 2.5"}, "emitted_light_eV": {"HSE06": 3.99, "DD-r²SCAN": 4.48, "HISS": 4.5, "r²SCAN": 3.77}, "its_width_at_0_K_eV": {"HSE06": 0.47, "DD-r²SCAN": 0.5, "HISS": 0.51, "r²SCAN": 0.45}, "absorbed_light_that_frees_the_carrier_eV": {"HSE06": 5.14, "DD-r²SCAN": 5.78, "HISS": 5.94, "r²SCAN": 4.68}, "doubts_on_the_cross_section": "In HSE06 the capture releases over three times its relaxation energy, where one vibration gives far too little, and other routes usually take over.", "direct_multiphonon_cross_section_at_300_K_cm²": {"HSE06": "under 1e-24", "DD-r²SCAN": "under 1e-24", "HISS": "under 1e-24", "r²SCAN": "under 1e-24"}, "in_HSE06": {"coupling_eV_per_u½Å": 0.0087, "coupling_taken_at": "Cd_Al(-1)", "Sommerfeld_factor_at_300_K": 1.0}}, "hole_capture": {"reaction": "Cd_Al(-1) + h⁺ → Cd_Al(0)", "centre": "attractive", "energy_released_eV": {"HSE06": 0.99, "DD-r²SCAN": 1.47, "HISS": 1.35, "r²SCAN": 0.63}, "barrier_rests_on_an_extended_curve_in": "HSE06, DD-r²SCAN, HISS and r²SCAN", "barrier_on_the_curves_eV": {"r²SCAN": 0.04}, "Marcus's_barrier_eV": {"HSE06": 0.08, "DD-r²SCAN": 0.26, "HISS": 0.14, "r²SCAN": 0.02}, "emitted_light_eV": {"HSE06": 0.46, "DD-r²SCAN": 0.86, "HISS": 0.68, "r²SCAN": 0.22}, "its_width_at_0_K_eV": {"DD-r²SCAN": 0.45, "HISS": 0.46}, "absorbed_light_that_frees_the_carrier_eV": {"HSE06": 1.6, "DD-r²SCAN": 2.17, "HISS": 2.12, "r²SCAN": 1.13}, "doubts_on_the_cross_section": "A value over 2.7e-14 cm² passes what s-wave scattering allows at 300 K, so it only shows that the capture is very fast.", "direct_multiphonon_cross_section_at_300_K_cm²": {"HSE06": 9e-14, "DD-r²SCAN": 2.2e-15, "HISS": 2.3e-14, "r²SCAN": 2.8e-13}, "its_range_among_the_hybrids_in_decades": 1.6, "in_HSE06": {"coupling_eV_per_u½Å": 0.078, "coupling_taken_at": "Cd_Al(0)", "Sommerfeld_factor_at_300_K": 16.0, "coefficient_at_300_K_cm³_per_s": 8.4e-07, "cross_section_cm²": {"150 K": 1.4e-13, "450 K": 8e-14}, "its_activation_energy_near_300_K_eV": -0.01}}, "agreement_between_methods": {"the_level_lies": {"in the gap's lower half": "HSE06, DD-r²SCAN, HISS and r²SCAN"}, "the_lower_barrier_on_the_curves_is": {"the hole's": "HSE06, DD-r²SCAN, HISS and r²SCAN"}, "the_electron's_capture_is": {"inverted": "HSE06, DD-r²SCAN, HISS and r²SCAN"}, "the_hole's_capture_is": {"inverted": "HSE06, DD-r²SCAN, HISS and r²SCAN"}, "range_of_λ_among_the_hybrids_as_percent_of_its_mean": 23}, "atoms_in_HSE06": {"orbital_that_takes_the_carrier": "By Löwdin's projections at x = 0.5 and one k-point, which can make like atoms differ, it has 48% on N4 (mostly p), 6% on N2 (mostly p), 6% on N3 (mostly p), 6% on Cd1 (mostly d) and 6% on N1 (mostly p), and 5% on the half of the atoms that is furthest from the defect.", "bonds_and_near_distances_that_change_most_Å_from_0_to_-1": ["N4–Cd1 2.259 → 2.181", "N4–Al1 1.899 → 1.840", "N4–Al2 1.899 → 1.840", "Al3–N4 1.898 → 1.840", "N1–Cd1 2.124 → 2.160", "N2–Cd1 2.124 → 2.160"], "columns": "atom | place at x = 0, in Å from the defect's middle | move to x = 1, in Å | moments at x = 0 and 1, in μB | Bader charges likewise", "nearest_atoms": ["Cd1 | 0.00 0.00 0.00 | 0.00 0.00 0.11 | 0.08 0.00 | 1.00 0.97", "N1 | -1.77 -1.03 -0.57 | 0.01 0.00 -0.03 | 0.05 0.00 | -2.24 -2.30", "N2 | 1.77 -1.03 -0.57 | 0.00 0.00 -0.03 | 0.05 0.00 | -2.24 -2.30", "N3 | 0.00 2.05 -0.57 | 0.00 -0.01 -0.03 | 0.05 0.00 | -2.24 -2.29", "N4 | 0.00 0.00 2.26 | 0.00 0.00 0.03 | 0.50 0.00 | -1.88 -2.31", "Al1 | 0.00 1.86 2.60 | 0.00 -0.06 0.02 | 0.01 0.00 | 2.48 2.48", "Al2 | -1.62 -0.94 2.60 | 0.05 0.03 0.02 | 0.01 0.00 | 2.48 2.48", "Al3 | 1.62 -0.94 2.60 | -0.05 0.03 0.02 | 0.01 0.00 | 2.48 2.48"]}, "curves_in_HSE06": {"columns": "x | Q in u½Å | the cell's energy in eV above its own minimum, of Cd_Al(0) | of Cd_Al(-1). Brackets mark a point that the curve leaves out, as one charge's electrons are changing their state there or before it, and a dash one that wasn't obtained.", "points": ["-2.84 | -4.04 | 2.594 | 5.414", "-2.06 | -2.94 | 1.395 | 3.558", "-1.34 | -1.91 | 0.596 | 2.137", "-0.64 | -0.92 | 0.139 | 1.083", "0.00 | 0.00 | 0.000 | 0.412", "0.25 | 0.36 | 0.021 | 0.234", "0.50 | 0.71 | 0.084 | 0.105", "0.75 | 1.07 | 0.189 | 0.027", "1.00 | 1.42 | 0.333 | 0.000", "1.58 | 2.24 | (0.641) | 0.146", "2.16 | 3.08 | – | 0.610", "2.74 | 3.91 | – | 1.411", "3.34 | 4.76 | – | 2.613"]}, "host_crystal": {"primitive_cell_Å": ["3.1071 0.0000 0.0000", "-1.5536 2.6908 0.0000", "0.0000 0.0000 4.9789"], "supercell_matrix": [[-4, 0, 0], [1, -2, 2], [2, 5, 0]], "nearest_image_Å": 12.4, "means_over_directions_in_r²SCAN": {"optical_permittivity": 4.24, "static_permittivity": 8.23, "mean_longitudinal_optical_phonon_meV": 113}, "masses_of_one_band_and_valley_in_HSE06": {"electron": {"density_of_states": 0.3, "harmonic_mean": 0.3}, "hole": {"density_of_states": 1.6, "harmonic_mean": 0.64}}}, "run_times": ["HSE06 relaxation and search for lower electronic states in our DFT code, 3 runs (160 atoms): 15 to 18 s each on one H200.", "HSE06 in our DFT code: both charges' relaxations, the points of both curves, and the searches for lower electronic states (160 atoms): 112 s on one H100.", "HSE06 relaxation of the perfect supercell, and band edges in the primitive cell, in our DFT code (160 atoms): 16 s on one H200.", "HSE06 electron–phonon couplings with the band edges in our DFT code (160 atoms): 79 s on one H100.", "DD-r²SCAN in our DFT code: both charges' relaxations, the points of both curves, and the searches for lower electronic states (160 atoms): 121 s on one H200.", "DD-r²SCAN relaxation of the perfect supercell, and band edges in the primitive cell, in our DFT code (160 atoms): 17 s on one H200.", "HISS in our DFT code: both charges' relaxations, the points of both curves, and the searches for lower electronic states (160 atoms): 139 s on one H200.", "HISS relaxation of the perfect supercell, and band edges in the primitive cell, in our DFT code (160 atoms): 34 s on one H200.", "r²SCAN in our DFT code: both charges' relaxations, the points of both curves, and the searches for lower electronic states (160 atoms): 225 s on 32 vCPUs (AMD EPYC).", "r²SCAN relaxation of the perfect supercell, and band edges in the primitive cell, in our DFT code (160 atoms): 12 s on one H200."]}